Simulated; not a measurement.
{"material": "amorphous Fe₆₉Ga₁₉P₁₂", "nominal_atomic_percent": {"Fe": 69.0, "Ga": 19.0, "P": 12.0}, "how_its_cells_were_made": "The learned potential PET-OMat-S 1.0 cooled 4 melts of about 100 atoms (starting temperature 1500 to 1600 K) at 17 to 18 K/ps, with its pressure corrected to DFT's, to 45% of their starting temperature, and then to 300 K in a few ps. VASP, in r²SCAN at one k-point, with collinear spin from a ferromagnetic start, then relaxed each glass's atoms and volume at 0 K. So fast a quench leaves more disorder than a real glass has, and the composition may really crystallise or unmix.", "cell": "Number 3 of 4. One cell's values scatter about the glass's.", "atoms_in_the_cell": {"Fe": 67, "Ga": 18, "P": 12}, "structure": {"method": "A learned potential's quench, relaxed in r²SCAN by VASP.", "cubic_cell_side_angstrom": 10.663, "positions_angstrom": {"Fe": [[9.53, 4.98, 6.47], [2.04, 3.01, 3.76], [3.54, 10.38, 6.44], [2.87, 2.62, 1.08], [8.0, 7.65, 2.84], [1.25, 3.79, 10.16], [7.64, 2.93, 10.41], [1.44, 9.16, 0.28], [2.59, 6.42, 9.1], [4.78, 7.95, 8.67], [1.63, 0.95, 10.31], [6.13, 7.5, 0.32], [7.23, 8.76, 8.99], [3.1, 1.65, 7.79], [7.11, 5.34, 6.68], [3.56, 3.69, 5.84], [5.52, 8.66, 2.4], [3.73, 10.62, 1.07], [6.7, 9.39, 4.95], [2.11, 7.64, 4.71], [9.54, 9.65, 9.54], [5.57, 2.0, 0.41], [1.95, 5.96, 6.62], [6.4, 7.69, 6.78], [2.35, 0.84, 2.76], [9.9, 3.91, 3.71], [6.28, 6.87, 4.42], [10.58, 6.13, 4.5], [6.06, 4.05, 9.06], [2.94, 5.49, 0.71], [6.74, 6.39, 8.92], [0.66, 6.43, 0.16], [5.6, 1.73, 8.47], [7.59, 9.41, 0.76], [4.06, 6.7, 2.96], [1.98, 3.87, 7.76], [1.02, 10.25, 7.59], [5.45, 9.94, 10.16], [2.18, 5.34, 4.15], [4.28, 5.18, 7.72], [5.31, 1.51, 6.04], [9.98, 8.52, 1.42], [7.43, 5.27, 0.51], [8.9, 1.69, 3.58], [5.46, 4.45, 3.98], [8.26, 1.08, 1.26], [9.65, 0.9, 7.75], [3.68, 3.62, 9.59], [9.73, 2.56, 5.9], [0.6, 8.07, 8.95], [8.87, 7.05, 7.84], [3.02, 9.75, 9.14], [0.18, 10.46, 2.77], [4.37, 8.57, 4.94], [1.04, 4.54, 1.98], [9.97, 10.66, 5.41], [4.57, 10.62, 3.75], [9.86, 1.86, 10.0], [7.52, 3.35, 5.0], [7.72, 0.85, 6.06], [7.82, 2.67, 7.56], [1.38, 1.78, 6.14], [0.35, 2.16, 1.73], [8.49, 7.47, 5.45], [5.29, 4.36, 1.11], [4.57, 2.26, 2.83], [1.72, 10.13, 4.92]], "Ga": [[9.59, 5.99, 2.06], [4.23, 6.2, 5.55], [7.62, 0.64, 9.39], [8.78, 7.3, 10.33], [0.29, 5.55, 8.54], [2.68, 8.22, 7.19], [9.65, 3.97, 0.62], [3.69, 8.09, 0.4], [0.16, 7.91, 6.43], [6.59, 1.25, 3.97], [5.76, 10.07, 7.4], [8.63, 9.4, 7.06], [1.43, 7.02, 2.36], [8.38, 10.01, 3.16], [7.29, 3.26, 2.29], [8.55, 4.65, 8.82], [2.86, 9.09, 2.83], [10.37, 8.49, 3.97]], "P": [[3.47, 4.31, 2.59], [0.97, 4.1, 5.64], [0.82, 2.04, 8.42], [6.24, 6.27, 2.26], [4.73, 5.8, 9.91], [3.34, 1.48, 4.93], [5.7, 3.56, 6.8], [3.83, 1.23, 9.89], [10.39, 0.08, 0.66], [0.39, 1.57, 4.06], [8.2, 5.43, 4.52], [5.93, 0.2, 1.76]]}}, "density": {"method": "The volume that VASP's r²SCAN gave after the learned potential's quench.", "known_error": "Against 31 measured amorphous metals it was 3% high on average, and its root-mean-square error in a change was 9%.", "g_per_cm3": 7.35}}